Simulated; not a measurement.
{"formula": "Li2AgNpCl8", "space_group": "P-1", "property": "relaxed structure and formation energy", "method": {"name": "r²SCAN+rVV10", "program": "dft", "known_error": "On compounds of Pa to Cm in our tests, with or without rVV10, it missed over 50 measured formation enthalpies by 0.07 to 0.08 eV per atom and 147 volumes by 2.2% on average."}, "notes": ["The values with spin–orbit coupling rest on a further run, with no atom moved and the spins started along c. All the others leave it out. With Pa to Cm we haven't tested the coupling's effect on the formation energy against measurement, and it can differ much between functionals and between programs.", "The hull is built from a list of measured and predicted phases of these elements, in the same method. Most of those were relaxed by a learned potential and then loosely by DFT, which in a few left the potential's cell as it was.", "In our tests the cohesive energies of 22 transition metals missed by 0.4 eV per atom on average, and a compound carries its elements' errors in proportion.", "In our tests the cohesive energies of Th to Cm missed by up to 1 eV per atom.", "A label such as Cl1 counts that element's sites, in the structure's order.", "The formation energy is relative to bcc Li, fcc Ag, α-Np and Cl₂ molecules.", "Our list of phases has no other structure of this formula, so none was compared.", "A partly filled 5f shell has several states in r²SCAN, and a calculation can end in one that is up to 0.1 eV per atom above the lowest, with another gap and another ranking of the magnetic orders.", "The moments on neptunium are the spins alone, without the orbital moment, which opposes the spin and is usually as large or larger. The real moments on neptunium, and their order, may be quite different, or they may vanish.", "Neptunium has no stable isotope, so this crystal is radioactive.", "r²SCAN+rVV10 can choose the wrong magnetic order, or give one to a crystal that really has none."], "caution": "Some of these results are doubtful; see the notes after them.", "values": {"formation_energy_eV_per_atom": -1.735, "energy_above_hull_meV_per_atom": 34, "cohesive_energy_eV_per_atom": 3.55, "band_gap_eV": 0.45, "gap_is_direct": false, "least_direct_gap_eV": 0.51, "density_g_per_cm3": 3.57, "volume_Å3_per_atom": 24.92, "magnetic_order": "ferrimagnetic", "kind_of_order_is_decided_in_this_method": false, "net_moment_μB_per_formula_unit": 2.0, "formation_energy_with_spin_orbit_eV_per_atom": -1.734, "band_gap_with_spin_orbit_eV": 0.36, "dimensions_of_bonding": 3, "is_polar": false, "nearest_neighbours_Å": {"Li–Cl": 2.35, "Ag–Cl": 2.44, "Np–Cl": 2.56}, "neighbours": {"Li": "4 Cl at 2.35 to 2.40 Å [LiCl₄ tetrahedron, angles 97 to 126°]", "Ag": "6 Cl (2 at 2.44, 2 at 2.51 and 2 at 3.05 Å) [AgCl₆ octahedron, uneven bonds, angles 82 to 98°]", "Np": "6 Cl (2 at 2.56, 2 at 2.62 and 2 at 2.64 Å) [NpCl₆ octahedron]", "Cl1": "1 Ag at 2.51 Å and 1 Np at 2.64 Å", "Cl2": "1 Li at 2.40 Å, 1 Np at 2.62 Å and 1 Ag at 3.05 Å", "Cl3": "2 Li at 2.37 and 2.38 Å and 1 Ag at 2.44 Å", "Cl4": "1 Li at 2.35 Å and 1 Np at 2.56 Å"}, "shortest_distances_of_other_pairs_Å": {"Li–Li": 3.16, "Li–Ag": 3.88, "Ag–Np": 3.96}, "lowest_mixture_of_other_formulas": [{"formula": "Li2NpCl6", "space_group": "P-31m", "share_of_atoms": 0.625, "formation_energy_eV_per_atom": -2.167, "structure_is_by_analogy": true}, {"formula": "Ag3Cl5", "space_group": "C2/m", "share_of_atoms": 0.222, "formation_energy_eV_per_atom": -0.621, "structure_is_by_analogy": true}, {"formula": "NpCl6", "space_group": "P-3m1", "share_of_atoms": 0.097, "formation_energy_eV_per_atom": -1.637, "structure_is_by_analogy": true}, {"formula": "LiCl", "space_group": "Fm-3m", "share_of_atoms": 0.056, "formation_energy_eV_per_atom": -2.126, "structure_is_from": "the Materials Project"}], "energy_above_that_mixture_meV_per_atom": 34}, "structure": {"cell": {"a": 6.256, "b": 6.865, "c": 7.927, "alpha": 71.02, "beta": 86.64, "gamma": 68.56}, "sites": [["Li", "2i", 0.4004, 0.3806, 0.1738], ["Ag", "1a", 0, 0, 0], ["Np", "1b", 0, 0, 0.5], ["Cl", "2i", 0.0813, 0.2141, 0.6967], ["Cl", "2i", 0.0657, 0.2821, 0.2061], ["Cl", "2i", 0.4015, 0.7468, 0.0566], ["Cl", "2i", 0.4277, 0.7545, 0.5345]], "relaxed_in": "r²SCAN+rVV10", "before_relaxation": {"source": "a calculated one from the Alexandria database", "space_group": "P-1", "cell": {"a": 6.526, "b": 6.969, "c": 9.023, "alpha": 68.24, "beta": 84.57, "gamma": 70.63}, "sites": [["Li", "2i", 0.4453, 0.3616, 0.173], ["Ag", "1a", 0, 0, 0], ["Np", "1b", 0, 0, 0.5], ["Cl", "2i", 0.0776, 0.2103, 0.6469], ["Cl", "2i", 0.1251, 0.2351, 0.2372], ["Cl", "2i", 0.3655, 0.7427, 0.0362], ["Cl", "2i", 0.3847, 0.7337, 0.5673]]}}, "notes_on_the_results": {"notes": ["DFT reaches this structure both by itself and after a learned potential has taken the relaxation's first steps. No distortion of lower symmetry was looked for, except any that an order of spins or orbitals brings, so the crystal may be unstable against one.", "The crystal's relaxation moved far from the starting structure.", "Through its 4 Cl, Li shares an edge with 1 Li, and corners with 3 Ag and 2 Np. Through its 6 Cl, Ag shares edges with 2 Np, and corners with 6 Li. Through its 6 Cl, Np shares edges with 2 Ag, and corners with 4 Li.", "The magnetic order is undecided, since the lowest states are too close to rank with confidence.", "The gap depends on the order: in r²SCAN+rVV10 and on the same k-points, another state, with opposed spins and no net moment, has a gap that is 0.06 eV wider.", "The band gap is indirect, from the zone-boundary point k = (0, 0, 0.5) to the zone-boundary point k = (0.5, 0, 0). Both edges of the gap belong to the majority spin. The least direct gap within one spin lies at Γ. r²SCAN puts the filled 5f levels of neptunium too high and the empty ones too low, so the real gap may be much wider than r²SCAN's, as it was by 1.5 to 2 eV in our tests of three dioxides. Here k is in the reciprocal axes of the conventional cell.", "Spin–orbit coupling changes the gap by at most a third, and on average narrows the direct gaps by under a third of the least one, so the bands are taken not to be inverted by it."]}, "run_times": {"relaxation_and_ground_state": ["The learned potential PET-OMat, first guess at the structure, which DFT may not use (12 atoms): 7 s on 4 vCPUs (AMD EPYC).", "r²SCAN+rVV10 single point, 31 runs (spin-polarised): from 24 s (12 atoms, 36 k-points) to 5.4 min (24 atoms, 75 k-points) on 16 vCPUs, summing to 41 min.", "r²SCAN+rVV10 single point (12 atoms, 48 k-points, light settings): 69 s on 4 vCPUs (Intel Xeon).", "r²SCAN+rVV10 relaxation, 5 runs (12 atoms, spin-polarised): from 42 s (75 k-points, 2 steps) to 13 min (60 k-points, 15 steps) on 16 vCPUs, summing to 28 min.", "r²SCAN+rVV10 single point with band energies, 3 runs (12 atoms, spin-polarised): from 28 s (48 k-points, bands at 17 k-points) to 2.6 min (150 k-points, bands at 253 k-points) on 16 vCPUs, summing to 5.3 min.", "r²SCAN+rVV10+SOC single point with band energies, 2 runs (12 atoms, 48 k-points): 4.3 min (bands at 17 k-points) and 10 min (with a search for the band edges over many further k-points) on 16 vCPUs (Intel Xeon).", "Together these used 24 vCPU-hours."]}}